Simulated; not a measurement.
{"reaction": "SbH2(NHtBu) → SbH + tBuNH2", "what": "Reductive elimination of H–NHtBu from (tert-butylamido)dihydridoantimony, in the gas", "ligands": {"NHtBu": "tert-butylamido"}, "about": "Each species is calculated as one uncharged molecule in vacuum, in its lowest form found, whatever its form in a real solid, liquid or vapour. Molecules are chosen to fill series, and some have never been made.", "series": ["Reductive elimination of H–NHtBu from MH2(NHtBu), in the gas", "Reductive elimination of H–X from SbH2X, in the gas"], "method": {"program": "The DFT code, in Gaussian basis sets, with all electrons and scalar relativity (X2C).", "structures": "Shapes, conformers and spins were searched with the learned potential OrbMol-v2. The lowest few of each spin were then relaxed in PBE0-D3(BJ), which also gave the harmonic vibrations. That used x2c-TZVPPall on C and H, and the energies' basis on other atoms.", "energies": "Single points on those structures, each with a search for lower electronic states, in x2c-TZVPPall (quadruple zeta from K on) with added diffuse functions, and with no counterpoise correction. Open shells are unrestricted, and so is a singlet where that lowers it. Each species has the spin that is lowest in ωB97M-V, which is the main method. ωB97M(2) is a double hybrid.", "CCSD(T)": "On restricted Hartree–Fock orbitals, in x2c-TZVPPall, plus MP2's change on going to x2c-QZVPPall with added diffuse functions. Hf to Hg instead have cc-pwCVTZ-PP and cc-pwCVQZ-PP, with core potentials. The valence is correlated, with any shells just under it, and the rest is frozen. It isn't extrapolated to a complete basis.", "thermal_terms": "An ideal gas at 1 bar, of rigid rotors with PBE0-D3(BJ)'s unscaled harmonic vibrations. The entropy of modes under about 100 cm⁻¹ is damped by Grimme's formula. Only one conformer counts, so entropies and free energies of floppy molecules are rough. All the methods share these terms, and the spin–orbit shift.", "charges_and_bond_orders": "Intrinsic charges and spin populations come from the DFT code's own form of intrinsic atomic orbitals, and bond orders are Wiberg–Mayer indices in similar orbitals.", "spin_orbit_coupling": "Its shift is that of self-consistent two-component PBE0, in a triple-zeta basis with spin–orbit core potentials on heavy atoms. A light degenerate radical has its first-order lowering instead, and a free F, Cl or Br atom has its hydride's shift plus that lowering (an atom's from the DFT code's built-in PBE atom)."}, "check_against_measurements": "This reaction counts as unchecked, as the check had too few cases like it. On 16 measured enthalpies of reductive elimination (of H2, CH4, SiH4 or a halogen, mostly from groups 13 and 14), ωB97M-V is off by a mean of 11 kJ/mol (3.7%), and passes the marks that were set beforehand.", "check_of_the_search": "Of 139 random reactions that were searched again, with 2.5 times the effort and other random starts, 0 of 263 species and 2 of 32 saddles came out over 4 kJ/mol lower. The largest fall in a barrier was 41 kJ/mol (13%). The reaction enthalpies moved by a mean of 0.1 kJ/mol (0.04%). That leaves out 1 whose repeat hadn't ended.", "products_less_reactants": {"enthalpy_at_298_K_kJ_per_mol": {"ωB97M-V": 69.4, "PBE0-D3(BJ)": 71.5, "r²SCAN-D4": 67.7, "ωB97M(2)": 76.0, "CCSD(T)": 69.9}, "agreement": "The 5 values agree on its sign. They span 8 kJ/mol, or 12% of ωB97M-V's.", "its_parts_kJ_per_mol": {"ωB97M-V electronic energy": 66.7, "spin–orbit shift": -4.4, "PBE0-D3(BJ) zero-point energy": 3.1, "heating to 298 K": 3.9}, "PBE0-D3(BJ)_entropy_at_298_K_J_per_mol_K": 144, "ωB97M-V_Gibbs_energy_at_1_bar_kJ_per_mol": {"298 K": 26, "500 K": -3, "700 K": -33}, "D3(BJ)_dispersion's_part_of_PBE0's_value_kJ_per_mol": 13.4}, "barrier": {"path": "One step, in the reactant's spin, in which a hydrogen moves from the centre to the ligand, which leaves. No other mechanism was searched, and one may be faster. No saddle in the product's spin was searched, nor the crossing to it, so the real rate may be higher or lower by powers of ten.", "search": "It's the lowest found in 24 tries with the learned potential OrbMol-v2, refined in PBE0-D3(BJ). Only the potential's own saddle, which lies close by, was followed downhill to both sides.", "check_against_measurements": "This reaction counts as unchecked, as the check had too few cases like it. A check on 9 measured activation energies (of β-hydride elimination from alkyls of B, Al and Ga, and of the decay of SiH4, Si2H6 and GeH4) missed its marks, as only 5 gave a saddle in PBE0. With ωB97M-V added for such saddles, 9 of the same cases give one, and ωB97M-V is off by a mean of 10 kJ/mol (6.3%), and most on Si2H6, whose saddle lies under its products. Its changes between like molecules are 83% off, and too few are clear for a verdict.", "notes": ["The saddle is a singlet, and leads to products of that spin or to their complex. Reaching the triplet product needs a change of spin, and a saddle in that spin may lie lower."], "from_the_separate_reactants_to_the_saddle_without_tunnelling": {"enthalpy_at_298_K_kJ_per_mol": {"ωB97M-V": 179.5, "PBE0-D3(BJ)": 166.0, "r²SCAN-D4": 159.7, "ωB97M(2)": 175.6, "CCSD(T)": 170.3}, "agreement": "The 5 values agree on its sign. They span 20 kJ/mol, or 11% of ωB97M-V's.", "its_parts_kJ_per_mol": {"ωB97M-V electronic energy": 186.2, "spin–orbit shift": -1.0, "PBE0-D3(BJ) zero-point energy": -5.6, "heating to 298 K": -0.1}, "PBE0-D3(BJ)_entropy_at_298_K_J_per_mol_K": 0, "ωB97M-V_Gibbs_energy_at_1_bar_kJ_per_mol": {"298 K": 179, "500 K": 180, "700 K": 181}, "D3(BJ)_dispersion's_part_of_PBE0's_value_kJ_per_mol": 0.1}, "saddle_in_PBE0-D3(BJ)": {"imaginary_wavenumber_cm⁻¹": 1483, "breaking": [{"bond": "Sb–H", "length_Å": 1.821, "order": 0.66}, {"bond": "Sb–N", "length_Å": 2.19, "order": 0.88}], "forming": [{"bond": "N–H", "length_Å": 1.457, "order": 0.3}], "moving_hydrogen's_intrinsic_charge_e": 0.14, "centre's_intrinsic_charge_e": 0.16, "atoms_Å": "Sb 0.000 0.000 0.000; H 1.198 -0.807 -1.108; H 0.233 -1.405 0.949; C -0.747 -2.721 -3.550; C -0.961 -2.293 -2.103; C -2.390 -1.811 -1.896; C -0.655 -3.453 -1.169; N -0.004 -1.202 -1.831; H 0.282 -3.048 -3.702; H -0.953 -1.894 -4.236; H -1.416 -3.544 -3.811; H -3.104 -2.627 -2.022; H -2.515 -1.410 -0.885; H -2.642 -1.021 -2.607; H 0.376 -3.786 -1.297; H -0.795 -3.164 -0.127; H -1.322 -4.291 -1.379; H 0.005 -0.522 -2.582"}}, "rates": {"method": "Transition-state theory for this one path, with no tunnelling or recrossing. It's capped where the step or its reverse would outrun the collisions of hard spheres 5 Å across. No saddle in the product's spin was searched, nor the crossing to it, so the real rate may be higher or lower by powers of ten. It's the forward rate alone, in the high-pressure limit, so a small molecule at a reactor's pressure can be far slower, and a surface far faster. The rates aren't checked against measurements, and an error of 10 kJ/mol changes one 8-fold at 300 °C. The methods share their entropies, whose error can be tenfold too, and isn't in the spread.", "200 °C": {"log10_of_the_rate_per_s": {"ωB97M-V": -6.9, "PBE0-D3(BJ)": -5.4, "r²SCAN-D4": -4.7, "ωB97M(2)": -6.4, "CCSD(T)": -5.8}, "spread_across_methods_in_powers_of_ten": 2.2, "in_ωB97M-V": {"set_by": "the saddle", "ΔH_kJ_per_mol": 179, "log10_of_the_prefactor_of_exp(−ΔH/RT)_per_s": 12.9}}, "300 °C": {"log10_of_the_rate_per_s": {"ωB97M-V": -3.3, "PBE0-D3(BJ)": -2.1, "r²SCAN-D4": -1.5, "ωB97M(2)": -3.0, "CCSD(T)": -2.5}, "spread_across_methods_in_powers_of_ten": 1.8, "in_ωB97M-V": {"set_by": "the saddle", "ΔH_kJ_per_mol": 178, "log10_of_the_prefactor_of_exp(−ΔH/RT)_per_s": 12.9}}, "400 °C": {"log10_of_the_rate_per_s": {"ωB97M-V": -0.9, "PBE0-D3(BJ)": 0.2, "r²SCAN-D4": 0.7, "ωB97M(2)": -0.6, "CCSD(T)": -0.2}, "spread_across_methods_in_powers_of_ten": 1.5, "in_ωB97M-V": {"set_by": "the saddle", "ΔH_kJ_per_mol": 177, "log10_of_the_prefactor_of_exp(−ΔH/RT)_per_s": 12.9}}}, "species": [{"species": "SbH2(NHtBu)", "name": "(tert-butylamido)dihydridoantimony", "formula": "C4H12NSb", "spin": "singlet", "starts_relaxed": {"by the learned potential": 32, "by DFT, until clearly higher": 2}, "in_PBE0-D3(BJ)": {"bonds_to_the_centre": [{"ligand": "H", "count": 1, "distances_Å": {"Sb–H": 1.724}, "bond_order": 0.93, "relaxed_force_constant_N_per_m": 208, "ligand's_intrinsic_charge_e": -0.14}, {"ligand": "H", "count": 1, "distances_Å": {"Sb–H": 1.712}, "bond_order": 0.95, "relaxed_force_constant_N_per_m": 221, "ligand's_intrinsic_charge_e": -0.12}, {"ligand": "NHtBu", "count": 1, "distances_Å": {"Sb–N": 2.027}, "bond_order": 0.91, "relaxed_force_constant_N_per_m": 251, "ligand's_intrinsic_charge_e": -0.32}], "angles_degrees": {"H–Sb–H": [90], "H–Sb–N": [96, 100]}, "centre's_charge_e": {"intrinsic": 0.58, "Bader": 1.2}, "dipole_moment_D": 0.82, "highest_filled_level_eV": -6.63, "orbital_gap_eV": 6.03, "zero_point_energy_kJ_per_mol": 398.6, "entropy_at_298_K_J_per_mol_K": 392, "strongest_harmonic_infrared_bands_[cm⁻¹,km/mol]": [[1249, 112], [1896, 189], [1947, 164], [3039, 54], [3124, 52]], "atoms_Å": "Sb 0.000 0.000 0.000; H 0.821 -1.294 -0.791; H -0.228 -0.985 1.382; C -1.781 -1.964 -2.541; C -2.451 -1.503 -1.248; C -3.928 -1.223 -1.513; C -2.326 -2.585 -0.186; N -1.871 -0.255 -0.739; H -0.716 -2.147 -2.382; H -1.885 -1.204 -3.319; H -2.228 -2.890 -2.912; H -4.430 -2.113 -1.900; H -4.426 -0.909 -0.595; H -4.043 -0.427 -2.254; H -1.281 -2.838 0.004; H -2.775 -2.254 0.752; H -2.833 -3.494 -0.514; H -2.078 0.508 -1.369"}}, {"species": "SbH", "name": "antimony monohydride", "formula": "HSb", "spin": "triplet", "⟨S²⟩_in_ωB97M-V": 2.005, "spins_tried": ["singlet", "triplet"], "starts_relaxed": {"by the learned potential": 18, "by DFT, until clearly higher": 2}, "in_PBE0-D3(BJ)": {"bonds_to_the_centre": [{"ligand": "H", "count": 1, "distances_Å": {"Sb–H": 1.716}, "bond_order": 0.99, "relaxed_force_constant_N_per_m": 221, "ligand's_intrinsic_charge_e": -0.08}], "centre's_charge_e": {"intrinsic": 0.08, "Bader": 0.33}, "centre's_intrinsic_spin_population": 2.05, "dipole_moment_D": 0.19, "highest_filled_level_eV": -6.46, "orbital_gap_eV": 3.59, "zero_point_energy_kJ_per_mol": 11.6, "entropy_at_298_K_J_per_mol_K": 212, "strongest_harmonic_infrared_bands_[cm⁻¹,km/mol]": [[1936, 176]], "atoms_Å": "Sb 0.000 0.000 0.000; H -1.532 -0.690 0.351"}}, {"species": "tBuNH2", "name": "tert-butylamine", "formula": "C4H11N", "smiles": "CC(C)(C)N", "spin": "singlet"}], "run_times": ["search over shapes, conformers and spins, with the learned potential OrbMol-v2, 3 runs (2 to 18 atoms): 10 to 125 s each on 4 vCPUs (AMD EPYC, Intel Xeon).", "PBE0-D3(BJ) relaxations and vibrations, in the DFT code (18 atoms): 173 s on 8 vCPUs (AMD EPYC).", "single points in four functionals, with PBE0's charges and bond orders, in the DFT code, 2 runs (18 atoms): 105 to 218 s each on 8 vCPUs (AMD EPYC).", "PBE0-D3(BJ) relaxations and vibrations, in the DFT code, 2 runs (2 to 16 atoms): 30 to 31 s each on 4 vCPUs (AMD EPYC).", "single points in four functionals, with PBE0's charges and bond orders, in the DFT code, 2 runs (2 to 16 atoms): 19 to 60 s each on 4 vCPUs (AMD EPYC).", "PBE0 single points without and with spin–orbit coupling, in the DFT code, 4 runs (2 to 18 atoms): 6 to 20 s each on 4 vCPUs (AMD EPYC).", "CCSD(T) in a triple-zeta basis, and MP2 in a quadruple-zeta one, in the DFT code, 3 runs (16 to 18 atoms): 29 to 213 s each on 16 vCPUs (AMD EPYC).", "CCSD(T) in a triple-zeta basis, and MP2 in a quadruple-zeta one, in the DFT code (2 atoms): 8 s on 4 vCPUs (AMD EPYC).", "search for the saddle point, with the learned potential OrbMol-v2 (18 atoms): 202 s on 4 vCPUs (AMD EPYC).", "PBE0-D3(BJ) saddle search and vibrations, in the DFT code (18 atoms): 122 s on 8 vCPUs (AMD EPYC)."]}